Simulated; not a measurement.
{"property": "capture of carriers at a defect's level", "host": "α-Al₂O₃", "formula": "Al2O3", "space_group": "R-3c", "defect": "C on a site of O next to a vacancy of O", "symbol": "C_O–v_O", "level": "(-1/-2)", "method": "Every value is calculated by DFT, and not measured, in our plane-wave PAW DFT code. Each is under its method's name: the screened hybrid HSE06; DD-r²SCAN, which is r²SCAN with a share of 1/ε∞ = 0.322 of unscreened exact exchange; the middle-range hybrid HISS; or plain r²SCAN, whose gap is too narrow. The cell has 190 sites, on r²SCAN's lattice, with one mean-value k-point and smooth cutoffs centred on 510 eV (HSE06 and HISS) and 540 eV (DD-r²SCAN and r²SCAN). Each charge's start came from a search of many sites, shapes and spins in r²SCAN and HSE06, on an earlier build. HSE06 relaxed those starts. To find two states that a downhill path joins, one charge's structure is then given the other charge and relaxed. Each method relaxed both states at those spins, and followed each along the line through the minima, with closed shells kept unpolarised. Lower electronic states were searched for at both minima's structures, and not at the other points. The points take a looser SCF tolerance than the default, which moved a test's energy by under 0.2 meV. Where the carrier leaves its orbital on the defect, the difference of the two curves is extended as a straight line. Levels have Kumagai and Oba's correction (Phys. Rev. B 89, 195205), and count from that method's own band edges. The ions beyond the cell are added, as a second vibration that a point charge displaces, to the relaxation energies, Huang–Rhys factors, light, barriers and cross-sections. Cross-sections follow Alkauskas, Yan and Van de Walle (Phys. Rev. B 90, 075202), on each method's anharmonic curves. All take HSE06's electron–phonon coupling with the bands within 26 meV of the edge, uncorrected for the cell's charge, and a point charge's Sommerfeld factor at HSE06's harmonic mean mass. That analysis is by our own code. There is no spin–orbit coupling, dispersion term, vibrational entropy or narrowing of the gap by vibrations.", "lab_check": {"result": "This kind missed most of the marks that were set before it was compared with measurements. Only its levels passed. The figures are HSE06's, mostly for Si, Ge and GaN, and no gate oxide or silicon nitride was checked.", "levels": "Passed in HSE06 and DD-r²SCAN, and missed in the other two. 55 of 57 were found, and missed by 0.13 eV on average (10% of the gap), and by up to 0.67. DD-r²SCAN's missed by 0.13, HISS's by 0.18 and r²SCAN's by 0.28. Differences within a host missed by 0.14 eV, which is 90% of their mean size, though those over 0.2 eV had the right sign in 93% of pairs. The only three in oxides (Ga₂O₃ and ZnO) were all about 0.4 eV too shallow (34 to 71% of their depth). HSE06's gaps of GaN and AlN are 8% too narrow, and the other hybrids' 5 to 16% too wide. Oxides' gaps may be further off.", "relaxation_energies": "Missed. 20 were too large by 0.17 eV on average (53% of the measured mean), as an offset and not a factor, and the other hybrids' were larger still. In GaN about 0.07 eV of that comes from how the measured ones are defined. Changes within a host were good to 28%, and those over 0.1 eV had the right sign in 96% of pairs. Ten phonon energies were 37% too low, largely as they leave out the ions beyond the cell.", "light": "Missed. All 16 energies were too low, by 0.45 eV on average (17%; DD-r²SCAN's missed by 12% and HISS's by 11%) and by up to 1.3 in ZnO, though changes over 0.2 eV within a host all had the right sign. Ten widths in GaN were within 11% on average, but their order was unreliable.", "cross_sections": "Missed badly. 30 of 44 got a value. The 16 that release under three times their relaxation energy were off by a median factor of 10, and by up to 10⁵. The other 14 were off by a median factor of about 6,000, and by up to 10¹⁰ or more, nearly all too low, as were all 7 at attractive centres.", "barriers": "Missed. The cross-sections' own had a value for only 11, which missed by 0.02 eV on average, or as much as their size. Of the 16 classical barriers on the curves, 8 were under 0.1 eV, and the rest were 0.12 to 2.3 eV. So a high barrier or a small cross-section here doesn't show that the real capture is slow."}, "known_error": "A random sample, of 69 levels of 25 defects, was repeated in HSE06 in a cell about twice as large, at one k-point. In gaps over 2 eV the levels moved by 0.3% of the gap on average, the relaxation energies by 1.5% of their mean and the barriers by 5% of theirs. In narrower gaps those were 1.3%, 7% and 27%, the last mostly in a few cases. Cross-sections typically moved under twofold, but at worst by over 10⁵ (in Ge). By the later, fuller set of those repeats, about one in nine distances between the minima, and one in seven Huang–Rhys factors, moved by 10% or more. Searching 26 crossings in all coordinates changed their barriers by about 20% of their mean, and lowered 5 by over 0.1 eV. In a small cell, VASP's HSE06 repeated 172 sums of the two relaxation energies to 0.3% of their mean in the wider gaps, and to 0.5% in the narrower. In one more it ended in another electronic state, and was 55% higher. A barrier that rests on an extended curve is rough. Searching 61 defects again, with three times the random moves, found a lower state at 7 of their 183 stable charges (4%).", "definitions": "Q is the mass-weighted distance along the straight line from the higher charge's minimum (x = 0) to the lower's (x = 1). A charge's relaxation energy is its energy at the other's structure above its own minimum. Its phonon energy is from the cell's curvature along Q about that minimum, and its Huang–Rhys factor counts the phonons in its relaxation. A barrier on the curves is the least classical energy at which the two states meet, with the carrier at its band's edge. Tunnelling or a crossing off the line can make a real activation energy far lower, and a repulsive centre's field adds to it. Marcus's is (released − λ)²/4λ, for the mean relaxation energy λ, where the two are within twofold. A capture is inverted if it releases more than the final charge's relaxation energy. Light's energies are vertical ones, between the level and that band's edge. They're given where they lie in the gap and both charges keep the carrier on the defect, and don't show that it glows. A width is at half height, for a Gaussian. It takes one vibration along the line for all those in the cell, and so is narrower than they would give wherever soft and stiff ones both take part. A cross-section is for direct capture by many phonons alone, into one final structure, and is the coefficient over √(3kT/m), with the density-of-states mass. It leaves out capture through excited or hydrogen-like states, other vibrations, Auger capture and light, so a real one can be far larger. The carrier is taken to be in its band, though many oxides trap holes by themselves. A host's atom between the sites, with an empty site beside it, has sometimes just swung aside by about 1 Å, with its bonds whole. A small v is a vacancy.", "notes_with_values_in_HSE06_unless_they_name_another_method": ["Some of these results are doubtful; see the notes after them."], "band_gap_eV": {"HSE06": 8.11, "DD-r²SCAN": 10.15, "HISS": 9.45, "r²SCAN": 7.15}, "level_above_valence_band_eV": {"HSE06": 4.83, "DD-r²SCAN": 6.06, "HISS": 5.57, "r²SCAN": 4.12}, "distance_between_the_minima_u½Å": {"HSE06": 1.63, "DD-r²SCAN": 1.69, "HISS": 1.7, "r²SCAN": 1.59}, "longest_move_of_an_atom_Å": {"HSE06": 0.17, "DD-r²SCAN": 0.18, "HISS": 0.18, "r²SCAN": 0.16}, "part_of_each_relaxation_energy_from_ions_beyond_the_cell_eV": 0.39, "states": [{"charge": -1, "net_spin_μB": 1, "structure_in_HSE06": "One Al lies between the sites, with 2 O at 1.78 to 1.83 Å and 1 C at 1.97 Å. One C lies 0.30 Å from a 4-fold site of O, with 5 Al at 1.87 to 2.13 Å. A 6-fold site of Al is empty, 1.29 Å from the Al and 3.14 Å from the C. A 4-fold site of O is empty, 1.59 Å from the Al and 2.46 Å from the C. The two empty sites are 1.86 Å apart. Those two atoms are 1.97 Å apart.", "relaxation_energy_eV": {"HSE06": 1.3, "DD-r²SCAN": 1.4, "HISS": 1.41, "r²SCAN": 1.28}, "phonon_energy_meV": {"HSE06": 54, "DD-r²SCAN": 54, "HISS": 54, "r²SCAN": 54}, "Huang_Rhys_factor": {"HSE06": 21.0, "DD-r²SCAN": 22.0, "HISS": 22.0, "r²SCAN": 20.0}}, {"charge": -2, "net_spin_μB": 0, "structure_in_HSE06": "One Al lies between the sites, with 2 O at 1.83 to 1.90 Å and 1 C at 2.02 Å. One C lies on a 4-fold site of O, with 5 Al at 1.88 to 2.03 Å. A 6-fold site of Al is empty, 1.28 Å from the Al and 3.21 Å from the C. A 4-fold site of O is empty, 1.43 Å from the Al and 2.54 Å from the C. The two empty sites are 1.86 Å apart. Those two atoms are 2.02 Å apart.", "relaxation_energy_eV": {"HSE06": 1.39, "DD-r²SCAN": 1.48, "HISS": 1.5, "r²SCAN": 1.35}, "phonon_energy_meV": {"HSE06": 58, "DD-r²SCAN": 58, "HISS": 58, "r²SCAN": 58}, "Huang_Rhys_factor": {"HSE06": 21.0, "DD-r²SCAN": 22.0, "HISS": 23.0, "r²SCAN": 20.0}}], "electron_capture": {"reaction": "C_O–v_O(-1) + e⁻ → C_O–v_O(-2)", "centre": "repulsive", "energy_released_eV": {"HSE06": 3.28, "DD-r²SCAN": 4.09, "HISS": 3.88, "r²SCAN": 3.03}, "Marcus's_barrier_eV": {"HSE06": 0.69, "DD-r²SCAN": 1.22, "HISS": 1.01, "r²SCAN": 0.56}, "emitted_light_eV": {"HSE06": 1.89, "DD-r²SCAN": 2.61, "HISS": 2.38, "r²SCAN": 1.67}, "its_width_at_0_K_eV": {"HSE06": 0.74, "DD-r²SCAN": 0.76, "HISS": 0.76, "r²SCAN": 0.73}, "absorbed_light_that_frees_the_carrier_eV": {"HSE06": 4.58, "DD-r²SCAN": 5.49, "HISS": 5.29, "r²SCAN": 4.3}, "direct_multiphonon_cross_section_at_300_K_cm²": {"HSE06": 4.5e-21, "DD-r²SCAN": 1.4e-24, "HISS": 3.3e-23, "r²SCAN": 3.6e-20}, "its_range_among_the_hybrids_in_decades": 3.5, "in_HSE06": {"coupling_eV_per_u½Å": 0.12, "coupling_taken_at": "C_O–v_O(-2)", "Sommerfeld_factor_at_300_K": 0.011, "coefficient_at_300_K_cm³_per_s": 8.6e-14, "cross_section_cm²": {"150 K": 4.4e-22, "450 K": 3.3e-20}, "its_activation_energy_near_300_K_eV": 0.11}}, "hole_capture": {"reaction": "C_O–v_O(-2) + h⁺ → C_O–v_O(-1)", "centre": "attractive", "energy_released_eV": {"HSE06": 4.83, "DD-r²SCAN": 6.06, "HISS": 5.57, "r²SCAN": 4.12}, "barrier_rests_on_an_extended_curve_in": "HSE06, DD-r²SCAN, HISS and r²SCAN", "barrier_on_the_curves_eV": {"HSE06": "over 2.5", "DD-r²SCAN": "over 2.5", "HISS": "over 2.5"}, "Marcus's_barrier_eV": {"HSE06": 2.26, "DD-r²SCAN": "over 2.5", "HISS": "over 2.5", "r²SCAN": 1.5}, "emitted_light_eV": {"HSE06": 3.53, "DD-r²SCAN": 4.66, "HISS": 4.16, "r²SCAN": 2.85}, "its_width_at_0_K_eV": {"HSE06": 0.7, "DD-r²SCAN": 0.72, "HISS": 0.72, "r²SCAN": 0.69}, "absorbed_light_that_frees_the_carrier_eV": {"HSE06": 6.22, "DD-r²SCAN": 7.54, "HISS": 7.06, "r²SCAN": 5.48}, "doubts_on_the_cross_section": "In HSE06 the capture releases over three times its relaxation energy, where one vibration gives far too little, and other routes usually take over. An attractive centre often captures much faster through its hydrogen-like states.", "direct_multiphonon_cross_section_at_300_K_cm²": {"HSE06": "under 1e-24", "DD-r²SCAN": "under 1e-24", "HISS": "under 1e-24", "r²SCAN": "under 1e-24"}, "in_HSE06": {"coupling_eV_per_u½Å": 0.0012, "coupling_taken_at": "C_O–v_O(-1)", "Sommerfeld_factor_at_300_K": 31.0}}, "agreement_between_methods": {"the_level_lies": {"in the gap's upper half": "HSE06, DD-r²SCAN, HISS and r²SCAN"}, "the_lower_barrier_on_the_curves_is": {"the electron's": "HSE06, DD-r²SCAN, HISS and r²SCAN"}, "the_electron's_capture_is": {"inverted": "HSE06, DD-r²SCAN, HISS and r²SCAN"}, "the_hole's_capture_is": {"inverted": "HSE06, DD-r²SCAN, HISS and r²SCAN"}, "range_of_λ_among_the_hybrids_as_percent_of_its_mean": 8}, "atoms_in_HSE06": {"orbital_that_takes_the_carrier": "By Löwdin's projections at x = 0.5 and one k-point, which can make like atoms differ, it has 23% on Al1 (mostly p), 19% on C1 (mostly p), 18% on Al5 (mostly p) and 8% on Al6 (mostly p), and 1% on the half of the atoms that is furthest from the defect.", "bonds_and_near_distances_that_change_most_Å_from_-1_to_-2": ["Al6–Al5 3.800 → 3.541", "Al6–Al1 3.199 → 2.959", "Al5–Al1 2.895 → 2.669", "Al5–O7 1.871 → 1.990", "Al7–C1 2.129 → 2.029", "Al1–O2 1.827 → 1.896", "Al6–O8 1.812 → 1.879", "O6–Al5 1.963 → 2.029", "Al1–C1 1.970 → 2.024"], "shortest_distances_between_a_vacancy's_neighbours_Å": ["Al–Al 2.86 → 2.69 (3.50 in the perfect crystal)", "Al–Al 2.89 → 2.67 (3.22 in the perfect crystal)", "Al–Al 2.87 → 2.78 (2.65 in the perfect crystal)", "Al–Al 2.93 → 2.81 (2.79 in the perfect crystal)", "Al–Al 3.20 → 2.96 (2.79 in the perfect crystal)", "Al–Al 3.80 → 3.54 (3.50 in the perfect crystal)"], "columns": "atom | place at x = 0, in Å from the defect's middle | move to x = 1, in Å | moments at x = 0 and 1, in μB | Bader charges likewise", "nearest_atoms": ["Al1 | -0.50 0.23 0.05 | 0.16 -0.02 -0.04 | 0.22 0.00 | 1.89 1.23", "C1 | 0.08 -0.91 1.55 | -0.02 -0.05 0.07 | 0.13 0.00 | -3.03 -3.09", "O1 | -1.64 -1.05 -0.43 | 0.03 0.02 0.01 | 0.00 0.00 | -1.75 -1.75", "O2 | -1.31 1.84 -0.27 | 0.01 -0.01 0.01 | 0.02 0.00 | -1.74 -1.74", "Al2 | 1.88 -1.00 1.06 | -0.04 0.02 -0.03 | 0.06 0.00 | 2.50 2.50", "Al3 | -0.61 0.42 2.72 | -0.01 -0.01 -0.01 | 0.01 0.00 | 2.55 2.54", "Al4 | -0.56 -2.39 0.42 | -0.01 0.00 0.03 | 0.01 0.00 | 2.56 2.56", "Al5 | 1.83 1.89 0.55 | -0.04 -0.12 -0.10 | 0.18 0.00 | 2.43 2.40", "O3 | 0.16 1.70 -2.61 | -0.01 0.02 -0.03 | 0.02 0.00 | -1.71 -1.72", "O4 | 0.17 -0.94 -2.62 | -0.01 0.00 -0.02 | 0.02 0.00 | -1.72 -1.72", "Al6 | 1.74 -1.09 -1.81 | -0.04 0.08 0.07 | 0.08 0.00 | 2.55 2.53", "O5 | -2.16 0.39 -2.66 | 0.00 0.00 -0.01 | 0.00 0.00 | -1.71 -1.71", "Al7 | -0.63 -2.28 3.02 | 0.00 0.03 0.00 | 0.03 0.00 | 2.56 2.56", "O6 | 0.33 1.86 1.82 | -0.02 -0.01 0.02 | 0.02 0.00 | -1.75 -1.75", "O7 | 2.53 3.08 1.81 | -0.02 -0.02 -0.02 | 0.00 0.00 | -1.73 -1.73", "O8 | 2.54 -2.52 -2.60 | -0.02 0.03 0.02 | 0.00 0.00 | -1.73 -1.73"]}, "curves_in_HSE06": {"columns": "x | Q in u½Å | the cell's energy in eV above its own minimum, of C_O–v_O(-1) | of C_O–v_O(-2). Brackets mark a point that the curve leaves out, as one charge's electrons are changing their state there or before it, and a dash one that wasn't obtained.", "points": ["-1.70 | -2.77 | 2.599 | (6.357)", "-1.25 | -2.03 | 1.399 | 4.618", "-0.81 | -1.32 | 0.599 | 3.116", "-0.39 | -0.64 | 0.140 | 1.884", "0.00 | 0.00 | 0.000 | 0.993", "0.25 | 0.41 | 0.057 | 0.567", "0.50 | 0.81 | 0.227 | 0.255", "0.75 | 1.22 | 0.512 | 0.065", "1.00 | 1.63 | 0.910 | 0.000", "1.37 | 2.23 | 1.703 | 0.146", "1.75 | 2.84 | (2.463) | 0.609", "2.12 | 3.45 | – | 1.410", "2.51 | 4.08 | – | 2.612"]}, "host_crystal": {"primitive_cell_Å": ["-4.7596 0.0000 0.0000", "2.3798 -4.1219 0.0000", "-2.3798 1.3740 4.3321"], "supercell_matrix": [[-2, -3, -1], [0, 2, -1], [3, 0, -1]], "nearest_image_Å": 12.7, "means_over_directions_in_r²SCAN": {"optical_permittivity": 3.1, "static_permittivity": 10.1, "mean_longitudinal_optical_phonon_meV": 108}, "masses_of_one_band_and_valley_in_HSE06": {"electron": {"density_of_states": 0.38, "harmonic_mean": 0.38}, "hole": {"density_of_states": 2.1, "harmonic_mean": 0.9}}}, "notes_on_the_results": {"notes_with_values_in_HSE06_unless_they_name_another_method": ["This C_O–v_O(-1) lies 0.41 eV above the lowest that was found at that charge, and so is metastable. The level between the two charges' lowest states is at 5.25 eV from the valence band's edge."]}, "run_times": ["HSE06 relaxation and search for lower electronic states in our DFT code, 4 runs (189 atoms): 20 to 23 s each on one H100.", "HSE06 in our DFT code: both charges' relaxations, the points of both curves, and the searches for lower electronic states (189 atoms): 135 s on one H100.", "HSE06 relaxation of the perfect supercell, and band edges in the primitive cell, in our DFT code (190 atoms): 22 s on one H200.", "HSE06 electron–phonon couplings with the band edges in our DFT code (189 atoms): 102 s on one H100.", "DD-r²SCAN in our DFT code: both charges' relaxations, the points of both curves, and the searches for lower electronic states (189 atoms): 174 s on one H100.", "DD-r²SCAN relaxation of the perfect supercell, and band edges in the primitive cell, in our DFT code (190 atoms): 14 s on one H200.", "HISS in our DFT code: both charges' relaxations, the points of both curves, and the searches for lower electronic states (189 atoms): 202 s on one H100.", "HISS relaxation of the perfect supercell, and band edges in the primitive cell, in our DFT code (190 atoms): 28 s on one H200.", "r²SCAN in our DFT code: both charges' relaxations, the points of both curves, and the searches for lower electronic states (189 atoms): 615 s on 32 vCPUs (Intel Xeon 6975P-C).", "r²SCAN relaxation of the perfect supercell, and band edges in the primitive cell, in our DFT code (190 atoms): 12 s on 32 vCPUs (AMD EPYC)."]}